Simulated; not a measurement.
{"formula": "CdTaO3F", "space_group": "P2_1/m", "property": "spin–orbit splittings at the band edges", "method": {"name": "r²SCAN with spin–orbit coupling", "program": "dft", "known_error": "In our tests on 11 semiconductors with no atom heavier than tellurium, r²SCAN's split-off energies were typically 5% under the measured ones (in Carrier and Wei, arXiv:cond-mat/0403409), while its gaps are usually too narrow, and its spin splittings have had only one test against measurement (Sakano et al., arXiv:1205.3005)."}, "notes": ["The bands, and so the gap, were made self-consistent with spin–orbit coupling, with no atom moved.", "The crystal has an inversion, which with time reversal keeps every level twofold, so no band's spins are split.", "Coordinates of k are in the reciprocal axes of the conventional cell.", "The remaining notes are on the crystal's structure and ground state.", "In a wide-gap oxide of Ti, V, Nb, Ta, Mo or W, the gap in r²SCAN is typically 0 to 15% below the measured edge of absorption, by our tests."], "values": {"r²SCAN_gap_without_the_coupling_eV": 4.35, "r²SCAN_gap_with_the_coupling_eV": 4.34, "valence_top_at": "near k = (0.42, 0, 0.17)", "conduction_bottom_at": "Γ", "valence_spin_splitting_meV": 0, "valence_spin_splitting_coefficient_α_eV_Å": 0, "conduction_spin_splitting_meV": 0, "conduction_spin_splitting_coefficient_α_eV_Å": 0}, "structure": {"cell": {"a": 6.642, "b": 3.766, "c": 7.044, "beta": 110.05}, "sites": [["Cd", "2e", 0.1266, 0.25, 0.2092], ["Ta", "2e", 0.3468, 0.25, 0.7946], ["O", "2e", 0.1063, 0.25, 0.8841], ["O", "2e", 0.2121, 0.25, 0.5288], ["O", "2e", 0.5765, 0.25, 0.1323], ["F", "2e", 0.6474, 0.25, 0.7617]], "relaxed_in": "r²SCAN", "starting_structure": "a calculated one from the Open Quantum Materials Database"}, "ground_state": {"method": "r²SCAN", "program": "dft", "energy_above_hull_meV_per_atom": 24, "magnetic_order": "none"}, "notes_on_the_results": {"notes": ["Without the coupling, neither edge is a threefold level that lies clear of the other bands, so no split-off energy is given.", "The remaining notes are on the crystal's structure and ground state.", "The crystal's relaxation began in space group P-1 with 12 atoms in the primitive cell, and ended within 0.03 Å of the higher symmetry of space group P2_1/m."]}, "run_times": {"this_property": ["r²SCAN+SOC single point with band energies (12 atoms, 54 k-points, with a search for the band edges over many further k-points): 20 s on 16 vCPUs (Intel Xeon)."]}}